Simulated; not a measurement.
{"formula": "LaNiC2", "space_group": "Amm2", "property": "sound speeds, the Debye temperature, and rough estimates of the thermal conductivity", "method": {"name": "Christoffel's equation for sound, starting from the crystal as relaxed in rev-vdW-DF2", "program": "VASP 6.6.1", "run_in": "rev-vdW-DF2", "by_quantity": ["Debye temperature, longitudinal speed of sound, transverse speed of sound: rev-vdW-DF2, from the elastic constants"], "in_general": "The elastic constants, from strained cells in the ground state's own method, give the speeds and the Debye temperature. Cahill's model gives the conductivity of a glass, and Slack's formula a rough one for the crystal, with no scattering calculated and the anharmonicity guessed from Poisson's ratio. In our test on 51 measured crystals, with r²SCAN's elastic constants, Slack's was typically off by a factor of 2.6, either way. The ground state's own program gives the stresses. Our own scripts fit the elastic constants to them, and apply the published formulas."}, "structure": {"cell": {"a": 3.964, "b": 4.55, "c": 6.117}, "sites": [["La", "2a", 0, 0, 0], ["Ni", "2b", 0.5, 0, 0.3876], ["C", "4e", 0.5, 0.1497, 0.6982]], "relaxed_in": "rev-vdW-DF2", "starting_structure": "a calculated one from the Materials Project"}, "values": {"longitudinal_sound_speed_of_a_polycrystal_in_km/s": 6.08, "shear_sound_speed_of_a_polycrystal_in_km/s": 3.46, "Debye_mean_of_the_sound_speeds_in_km/s": 3.82, "highest_sound_speed_in_any_direction_in_km/s": 6.81, "lowest_sound_speed_in_any_direction_in_km/s": 3.08, "acoustic_impedance_of_a_polycrystal_in_MRayl": 40.6, "Debye_temperature_from_the_elastic_constants_in_K": 474, "least_lattice_thermal_conductivity_at_300_K_by_Cahill's_model_in_W/(m_K)": 1.08, "lattice_thermal_conductivity_at_300_K_by_Slack's_formula_in_W/(m_K)": null}, "notes_on_the_results": {"notes": ["Sound, from the elastic constants by VASP's rev-vdW-DF2: in a polycrystal 6.08 km/s lengthwise and 3.46 in shear, from a bulk modulus of 140 GPa, a shear modulus of 79.6 GPa and a density of 6.67 g/cm³. Its acoustic impedance is 40.6 MRayl.", "The three waves' speeds in km/s are 5.34, 3.50 and 3.19 along a; 6.72, 4.01 and 3.19 along b; 6.01, 4.01 and 3.50 along c. Over all directions they range from 3.08 to 6.81.", "Debye temperature: 474 K, from a mean speed of 3.82 km/s, which is over the single crystal's directions and weights the slowest waves most.", "Cahill's model gives 1.08 W/(m K) at 300 K for the conductivity that its lattice would have as a glass, which is roughly the least that it could have.", "In rev-vdW-DF2 it is a metal, whose electrons carry and scatter heat, so Slack's estimate is left out."]}, "run_times": {"this_calculation": ["The learned potential PET-OMat, finite-difference Hessian to precondition DFT's relaxation, 6 runs (4 atoms): 9 to 11 s each on 4 vCPUs (AMD EPYC), summing to 59 s.", "VASP, rev-vdW-DF2 relaxation in a fixed cell for the elastic constants, 6 runs (4 atoms, 19×19×19 k-mesh): from 37 min (3 steps) to 82 min (4 steps) on 16 vCPUs, summing to 5.0 h.", "Together these used 80 vCPU-hours."]}}